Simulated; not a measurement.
{"material": "amorphous Ca₂Ga₂O₅ on 4H-SiC", "family": "amorphous insulators on GaN and silicon carbide", "design": {"channel": "4H-SiC", "host": "Ca", "guest": "Ga", "share": 0.5, "nitrogen": 0}, "what": "band alignment of amorphous Ca₂Ga₂O₅ on 4H-SiC(0001)", "method": "The line-up is the mean of 10 stacks in r²SCAN, and the insulator's edges are the median of 6 vibrating cells in dielectric-dependent PBE0. All were quenched with the learned potential PET-MAD. The channel's edges are HSE06's, with spin–orbit coupling. The code is our DFT code, but for the channel's lattice and spin–orbit shift and the permittivity, which are VASP's. The interfaces are abrupt, with no interlayer. A stack has a gap if r²SCAN gives it over 0.3 eV at its one k-point. The others are averaged in, and the barriers are unsound if they are the majority. The optical permittivity is from r²SCAN in VASP.", "check_against_measurements": {"summary": "Barriers for holes were compared with 18 photoemission values from three groups, mostly of simple oxides on GaN. A change of insulator within one group's values was 0.63 eV off, against 1.03 eV for predicting no change, but among the metal oxides alone it was hardly better than predicting no change. Barriers for electrons failed the same check (1.6 eV off, no better than no change), and oxynitrides, the interface's own dipole and the other properties are unchecked.", "properties": {"barrier for holes": {"bar": "missed, with an error in a change of 0.63 eV, where 0.5 was allowed and predicting no change gives 1.03", "least_change_taken_as_resolved": "0.65 eV"}}, "failed": {"barrier for electrons": "an error in a change of 1.63 eV, against a bar of 0.50 and 1.60 for predicting no change"}}, "known_limit": "Against 12 measured cases on GaN and SiC, ten of this method's conduction edges were within about 0.8 eV, as often high as low. MgO's was about 3 eV too low, and that of an oxide of Al and Ti 1.5 eV too high. So a change in the barrier for electrons between insulators was no better than predicting none.", "caveats": ["By our own rule, a cell is partly crystallised if its cations' strongest Bragg peak is over half a perfect crystal's. Glassy ones have 0.15 to 0.4 of it, and some lie between.", "The hybrid's gaps of these glasses can miss those of real films by about 2 eV either way. Silica's is 9.9 eV against a measured 8.9 (Afanas'ev and Stesmans, 2000), and MgO's barriers on GaN are 2.3 eV for holes and 0.1 for electrons, against a measured 1.2 and 2.8 (Supardan and colleagues, 2019)."], "percent_of_stacks_with_a_gap": 90.0, "channel_gap_ev": 3.137, "values": {"electron_barrier_ev": -0.782, "hole_barrier_ev": 2.965, "insulator_gap_ev": 5.32, "density_g_cm3": 3.841, "optical_permittivity": 3.17}, "standard_errors_of_sampling": {"electron_barrier_ev": 0.152, "hole_barrier_ev": 0.161, "insulator_gap_ev": 0.128, "density_g_cm3": 0.025, "optical_permittivity": 0.019}, "partly_crystallised_but_counted_with_the_rest": {"stacks": "0 of 10", "cells_of_the_glass": "0 of 6"}, "definitions": "The barrier for holes is the channel's valence edge less the insulator's, and that for electrons is the insulator's conduction edge less the channel's. By our own rule, the glass's valence edge passes over one filled level for every 20 anions, which in oxides usually puts it 0.2 to 0.7 eV under the highest, and with nitrogen can put it further. Its conduction edge passes over up to as many empty levels that are spread over fewer than ten atoms.", "run_times": ["r²SCAN and HSE06 on the channel's crystal in our DFT code (8 atoms): 8 s on 16 vCPUs (Intel Xeon).", "melt, quench and vibrations of the glass with PET-MAD, 6 runs (117 atoms): 2,626 to 3,286 s each on 4 vCPUs (AMD EPYC).", "r²SCAN relaxation of the glass in our DFT code, 6 runs (117 atoms): 103 to 549 s each on 16 vCPUs (AMD EPYC, Intel Xeon).", "levels of the glass in our DFT code, once with HSE06 and twice with dielectric-dependent PBE0, 6 runs (117 atoms): 407 to 944 s each on 16 vCPUs (AMD EPYC, Intel Xeon).", "melt and quench of the insulator on the channel with PET-MAD, 10 runs (288 atoms): 777 to 1,536 s each on 16 vCPUs (AMD EPYC, Intel Xeon).", "r²SCAN relaxation of the stack in our DFT code, 10 runs (384 atoms): 217 to 738 s each on 16 vCPUs (AMD EPYC, Intel Xeon)."]}